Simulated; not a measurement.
{"formula": "RuAsP", "space_group": "Pmn2_1", "property": "lattice thermal conductivity", "of": {"temperature_K": 600}, "method": {"name": "the phonons' Boltzmann equation with three-phonon, four-phonon and isotope scattering, and wave-like tunnelling between branches, on forces from r²SCAN", "program": "The DFT code, phono3py 4.13 and FourPhonon 1.3, with our own scripts for the force constants", "known_error": "In our test of r²SCAN near 300 K on 44 crystals that are bonded in three dimensions, it lay typically 13% above single crystals' measured values and 50% above polycrystals', and one in ten was off by a factor of 2."}, "notes": ["As and P are ordered here on sites with like surroundings, over which a real sample may mix them at random. The conductivity is the ordered model's. Scattering by disorder is left out, so the disordered alloy's may be several times lower, above all where it mixes unlike masses.", "The conductivity is a mean over directions, for the perfect lattice as it is at 0 K, whether or not that survives to this temperature.", "The force constants were fitted to the forces in 244 randomly displaced supercells, with Born charges found by perturbation theory with r²SCAN.", "The strongest bonds set the cubic forces' share, which says little of a loosely held atom.", "The carriers' medians are weighted by the heat that each mode carries, and that of the free path needn't be the product of the other two. These medians follow whichever modes still carry the heat, so more scattering can raise them.", "Branches are counted from the lowest at each wavevector.", "The phonons' mesh has 2,079 wavevectors, and a listed mode's share of the heat is that of all its equivalent wavevectors together. The modes nearest Γ also stand for the longer waves that the mesh misses, so their shares, and those of the lowest frequencies, depend on the mesh.", "Tunnelling between branches is in the conductivity, and is left out of the shares of the heat and of the medians.", "The grains' walls are taken to scatter every phonon. The values by axis within one grain include tunnelling.", "Wavevectors q are in the reciprocal axes of the conventional cell."], "structure": {"cell": {"a": 2.947, "b": 5.284, "c": 6.049}, "sites": [["Ru", "2a", 0, 0.2332, 0], ["As", "2a", 0, 0.4119, 0.3769], ["P", "2a", 0, 0.0772, 0.6367]], "relaxed_in": "r²SCAN", "starting_structure": "a calculated one from the Open Quantum Materials Database"}, "values": {"conductivity_W_per_m_K": 15, "conductivity_by_axis_W_per_m_K": {"a": 16, "b": 14, "c": 16}, "isotopically_pure_conductivity_W_per_m_K": 16, "conductivity_in_100_nm_grains_W_per_m_K": 10, "conductivity_by_axis_within_one_100_nm_grain_W_per_m_K": {"a": 12, "b": 9.3, "c": 10}, "frequency_below_which_heat_is_carried_in_100_nm_grains_cm-1": {"50%": 128, "90%": 229}, "percent_of_heat_by_the_lowest_three_branches_in_100_nm_grains": 66, "lattice_thermal_diffusivity_mm2_per_s": 6.1, "isochoric_heat_capacity_MJ_per_m3_K": 2.55, "heat_carriers": {"median_free_path_nm": 37, "median_speed_km_per_s": 3.5, "median_lifetime_ps": 9.7, "percent_of_heat_capacity_that_carries_half_the_heat": 2.4}, "frequency_below_which_heat_is_carried_cm-1": {"50%": 108, "90%": 207}, "percent_of_heat_by_frequency_cm-1": {"0 to 50": 15, "50 to 100": 29, "100 to 150": 29, "150 to 200": 15, "200 to 250": 6, "250 to 300": 1, "over 300": 4}, "percent_of_heat_by_branch": {"1": 29, "2": 22, "3": 24, "4": 8, "5": 3, "6": 2, "7 to 18": 12}, "modes_that_carry_the_most_heat": [{"branch": 1, "at": "q = (1/21, 0, 0)", "equivalent_wavevectors": 2, "frequency_cm-1": 19, "speed_km_per_s": 3.5, "lifetime_ps": 310, "percent_of_heat": 1.7}, {"branch": 3, "at": "q = (1/21, 0, 0)", "equivalent_wavevectors": 2, "frequency_cm-1": 35, "speed_km_per_s": 6.4, "lifetime_ps": 73, "percent_of_heat": 1.4}, {"branch": 1, "at": "q = (1/21, 1/11, 1/9)", "equivalent_wavevectors": 8, "frequency_cm-1": 38, "speed_km_per_s": 3.7, "lifetime_ps": 61, "percent_of_heat": 1.3}, {"branch": 3, "at": "q = (0, 1/11, 0)", "equivalent_wavevectors": 2, "frequency_cm-1": 40, "speed_km_per_s": 6.9, "lifetime_ps": 55, "percent_of_heat": 1.3}, {"branch": 1, "at": "q = (0, 0, 1/9)", "equivalent_wavevectors": 2, "frequency_cm-1": 21, "speed_km_per_s": 3.5, "lifetime_ps": 190, "percent_of_heat": 1.3}, {"branch": 3, "at": "q = (1/21, 0, 1/9)", "equivalent_wavevectors": 4, "frequency_cm-1": 53, "speed_km_per_s": 6.8, "lifetime_ps": 30, "percent_of_heat": 1.2}, {"branch": 3, "at": "q = (1/21, 1/11, 1/9)", "equivalent_wavevectors": 8, "frequency_cm-1": 70, "speed_km_per_s": 6.8, "lifetime_ps": 17, "percent_of_heat": 1.2}, {"branch": 3, "at": "q = (0, 1/11, 1/9)", "equivalent_wavevectors": 4, "frequency_cm-1": 62, "speed_km_per_s": 7.2, "lifetime_ps": 20, "percent_of_heat": 0.9}], "heat_capacity_weighted_anharmonic_linewidth_percent_of_frequency": 0.83, "cubic_forces_at_classical_thermal_displacements_percent_of_harmonic": 16, "four_phonon_percent_of_heat_carrying_phonons_scattering": 5, "tunnelling_percent_of_conductivity": 1}, "ground_state": {"method": "r²SCAN", "program": "dft", "energy_above_hull_meV_per_atom": 6, "magnetic_order": "none"}, "notes_on_the_results": {"notes": ["The conductivity would be 6% higher without four-phonon scattering, and 1% lower in the relaxation-time approximation.", "Our own correction for the longest sound waves, which phono3py's mesh samples poorly, gives 7% of the conductivity.", "By the fitted force constants, the lowest optical mode at Γ is 138 cm⁻¹, moving the atoms mostly along a, with 98% of its kinetic energy on As; and the lowest mode of the waves that double the cell, at q = (0, 0, 1/2), is 94 cm⁻¹, moving the atoms mostly along a, with 53% of its kinetic energy on As, 37% on Ru and 10% on P. A mode can be low because its atoms are heavy, so these shares needn't show which atom is held most loosely.", "A separate calculation of its harmonic spectrum, by frozen waves, found no imaginary mode at its own wavevectors.", "The remaining notes are on the crystal's structure and ground state.", "At its size, the gap in r²SCAN is typically 20 to 40% too narrow, by our tests, and can be under half the real one."]}, "run_times": {"this_property": ["Drawing of randomly displaced supercells: 2 s on 4 vCPUs (AMD EPYC).", "r²SCAN single point, 246 runs: from 9 s (18 atoms, 18 k-points) to 28 s (30 atoms, 18 k-points) on 4 vCPUs (AMD EPYC), summing to 64 min.", "r²SCAN single point, 2 runs (30 atoms, 3×3×3 k-mesh): 12 to 17 s each on 16 vCPUs (AMD EPYC).", "r²SCAN DFPT permittivity and Born charges with their ground state (6 atoms, 270 k-points, further k-points of its own for the field's response): 30 s on 16 vCPUs (AMD EPYC).", "phono3py and FourPhonon, phonon Boltzmann transport with three-phonon scattering and randomly sampled four-phonon processes, after a fit of force constants to given forces (6 atoms, 2,079 three-phonon q-points): 6.1 min on 16 vCPUs (AMD EPYC).", "Together these used 6.1 vCPU-hours."]}}